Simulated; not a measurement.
{"formula": "RbMn(SO4)2", "space_group": "C2/m", "property": "orbital make-up of the electronic states", "method": {"name": "r²SCAN+U (U = 1.7 eV on Mn), with Löwdin's projections of the states", "program": "our DFT code", "known_error": "In our tests on eleven compounds of Cr to Ni, VASP's U, which acts on other orbitals than our DFT code's, gave the d states 1 to 9 points more of the valence edge, in one made the lowest empty state another band's, and moved the d states' centre up by up to 0.4 eV and the anion's p down by up to 0.6 in the five where those were compared, while another choice of orbitals often changes a share by 10 to 60% of itself."}, "notes": ["Our DFT code projects the states on free atoms' orbitals, made orthogonal by Löwdin's method, and our own script averages over energy, so counts and shares are approximate.", "A shell's centre is the mean energy of the middle 80% of its filled states, over all its element's atoms, and its marks are the means around their 10% and 90% points. Its count includes its share of the bonds, so a formally empty shell has one too.", "What a shell has below the lowest energy that is counted, as in the 2s bands of N, O and F, is left out, so its count can be short.", "Energies are from the valence-band top, and states are counted down to −12 eV, or −17 for Rb 4p. A shell may have gaps between its marks, so its centre is a mean and needn't be a level. Weight in a distant band can pull a mark far out, and the centre too.", "The U lowers the filled states of the shell that it acts on and raises the empty ones, so these figures depend on its size.", "The shares of the highest filled and the lowest empty state are means over any states that are degenerate with them. Those within 0.3 eV can differ, since a flatter band nearby can outweigh that state.", "The rest of the states lies in shells that aren't named, such as most elements' outer s, or in no orbital, as between the atoms. Most metals' empty p shells aren't projected on, so their neighbours' counts and shares take in part of that weight.", "These states are calculated without spin–orbit coupling, which would split Rb 4p.", "The remaining notes are on the crystal's structure and ground state.", "In our tests on oxides, the gap in r²SCAN with a U missed measured ones by 0.5 eV on average, and was about as often too wide as too narrow.", "r²SCAN+U can choose the wrong magnetic order, or give one to a crystal that really has none."], "caution": "The crystal's structure or ground state is in some doubt; see the notes after the results.", "values": {"filled_shells": {"Rb 4p": {"electrons_per_atom": 6.0, "centre_eV": -8.29, "lower_mark_eV": -8.4, "upper_mark_eV": -8.0}, "Mn 3d": {"electrons_per_atom": 4.9, "centre_eV": -3.44, "lower_mark_eV": -6.4, "upper_mark_eV": -0.8}, "S 3p": {"electrons_per_atom": 1.2, "centre_eV": -6.48, "lower_mark_eV": -7.7, "upper_mark_eV": -3.3}, "O 2p": {"electrons_per_atom": 4.9, "centre_eV": -3.29, "lower_mark_eV": -7.6, "upper_mark_eV": -0.8}}, "shares_within_0.3_eV_of_the_valence_band_top_percent": {"O 2p": 62, "Mn 3d": 33, "S 3p": 1, "the rest": 5}, "shares_within_0.3_eV_of_the_conduction_band_bottom_percent": {"Mn 3d": 54, "O 2p": 37, "S 3p": 1, "the rest": 7}, "shares_of_the_highest_filled_state_percent": {"O 2p": 63, "Mn 3d": 32, "the rest": 4}, "shares_of_the_lowest_empty_state_percent": {"Mn 3d": 55, "O 2p": 37, "S 3p": 1, "the rest": 8}}, "structure": {"cell": {"a": 8.511, "b": 5.096, "c": 8.173, "beta": 92.54}, "sites": [["Rb", "2a", 0, 0, 0], ["Mn", "2c", 0, 0, 0.5], ["S", "4i", 0.372, 0, 0.6892], ["O", "4i", 0.2481, 0, 0.5616], ["O", "4i", 0.3203, 0, 0.8559], ["O", "8j", 0.0238, 0.2628, 0.3298]], "relaxed_in": "r²SCAN+U (U = 1.7 eV on Mn)", "starting_structure": "a calculated one, made by putting other elements into a structure from the Materials Project or the Crystallography Open Database and relaxing it with the learned potential PET-OMat"}, "ground_state": {"method": "r²SCAN+U", "program": "our DFT code", "energy_above_hull_meV_per_atom": 0, "magnetic_order": "antiferromagnetic"}, "notes_on_the_results": {"notes": ["The highest energy at which Rb 4p holds most of the states is −8.11 eV, and the next band begins 0.20 eV above that.", "The remaining notes are on the crystal's structure and ground state.", "The electrons with a U may settle in several states, and this is the lowest that a search found in this cell."]}, "run_times": {"this_property": ["Our DFT code, r²SCAN+U single point with density of states (24 atoms, 72 k-points, 588-point k-mesh for the density of states, spin-polarised): 73 s on 16 vCPUs (AMD EPYC)."]}}